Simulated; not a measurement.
{"step": "CH3NH2* → CH3NH* + H*", "face": "TiN(100)", "about": "Part of a network of reactions for the thermal atomic layer deposition of TiN on itself. The slab was cut from the crystal at rev-vdW-DF2's lattice (a = 4.230 Å), and is 6.4 Å thick, with its lowest 50% of atoms held and N and Ti outermost. In rev-vdW-DF2 it had the lowest surface energy of 6 endings with the film's own formula, of 6 low-index faces that aren't polar, each in its smallest cell. In rev-vdW-DF2's tests of this slab with Cl, CO and an adatom, a finer k-mesh than the energies' moved an energy of adsorption by up to 0.03 eV (1.4%), a wider cell (where the site was the same) by 0.010 eV (0.5%), and more held layers by 0.12 eV (6.2%), where the percentages are of those energies' mean size. Its low work function can bring the program's warning of density in the vacuum, but 7.5 Å more vacuum moved the energies of NH₃, NH₂ and Br by under 0.001 eV (0.1% of their binding). Vibrations are taken on a rigid slab, so by the reduced mass the stretch of a bond to one of its N, other than H's, can be a quarter or more too low.", "method": "Plane-wave PAW DFT in our DFT code. rev-vdW-DF2 made the structures and vibrations, from starts that learned potentials proposed, and r²SCAN+rVV10, optB88-vdW and RPBE are single points on those structures. optB88-vdW is close kin to rev-vdW-DF2, so their agreement shows little, and RPBE has no dispersion, so it binds large fragments too weakly. A star marks what is adsorbed. Each fragment is alone in its cell on a clean face, where a film that grows is crowded and rough. Energies are electronic, with no zero-point energy unless they say so. The slab is Ti48N48, with its lowest 48 atoms held, in a cell of 1.07 nm² by 22.5 Å, with a dipole correction. Its k-mesh is 2×2 shifted for structures and 3×3 for energies, which are extrapolated from a Gaussian smearing of 0.2 eV. Each energy had a search for lower electronic states. rev-vdW-DF2's also tested for a magnet, and the other methods have spin only where it found one. Wavenumbers are with the slab held still, so by the reduced mass the stretch of a bond to one of its atoms is too low, by up to about half where that atom is much the lighter. Reactants and products are each at their lowest found, and apart, from runs that aren't among those timed here. Free molecules and solids were relaxed in rev-vdW-DF2 too, in cells and meshes of their own, and each method has one cutoff for them and the slab. Atoms count as bonded within 1.22 times the sum of their covalent radii plus 0.1 Å, and hollows of different stacking aren't told apart.", "search": "The learned potential PET-MAD began 18 scans and 40 guesses with the bonds half made, and refined the lowest, which it also tried at 24 other places. Another learned potential climbed from 32 copies of the lowest tops. DFT tried 1 of the lowest paths, and a lower one may exist. Moves between sites and conformers are taken to be faster than the step. One calculator jumped between all these structures, which is the likely cause of any warning on its trajectory's energy.", "known_errors": ["Against 15 barriers of small molecules on Ru, Rh, Ir and NiAl, derived from measurements (three are those of functionals that match molecular beams, one of them RPBE), the mean absolute error was 0.41 eV (46% of the mean size) in rev-vdW-DF2, 0.50 (55%) in r²SCAN+rVV10, 0.35 (39%) in optB88-vdW and 0.16 (18%) in RPBE. On average rev-vdW-DF2 put the 7 from the gas 0.56 eV (77%) too low, the 5 splittings on the surface 0.29 eV (31%) too low and the 3 recombinations 0.28 eV (22%) too high. In rev-vdW-DF2, 29 differences between them of over 0.2 eV (0.87 on average) were 58% off, and 86% had the right sign. So rev-vdW-DF2 missed our pass mark (0.2 eV and 25%, with differences under 50% off and 85% right in sign). RPBE met it. Trends between faces are barely tested. No measured case had a halogen, a precursor or a large ligand, or was on Mo or a silicide.", "A random 162 steps were searched again on PET-MAD alone, about three times as hard and from another seed. In rev-vdW-DF2 its top was over 0.1 eV lower (about 14% of a typical barrier) in 24, and that much higher in 11. Only 10 of the lower ones were converged saddles that lead to the products, and those were at most 0.5 eV lower.", "As a test of the program alone, VASP made r²SCAN+rVV10 single points on the same structures for 1099 steps of smaller fragments without spin. Its barriers differed from our DFT code's by a mean 0.004 eV (0.6% of their mean size), and by at most 0.03."], "outcome": "The top is a saddle that was converged on DFT's forces, with a negative curvature along its mode. DFT relaxations from its two sides gave the structures before and after it. Those could stop at 0.05 eV/Å, so either may be a shelf and no true minimum.", "top_above_the_reactants_eV": {"rev-vdW-DF2": 1.11, "r²SCAN+rVV10": 1.1, "optB88-vdW": 1.14, "RPBE": 1.14, "range": "0.04 eV, 4% of their mean size (0.04 eV without RPBE)"}, "top_above_the_free_molecule_eV": {"rev-vdW-DF2": 0.09, "r²SCAN+rVV10": -0.02, "optB88-vdW": 0.06, "RPBE": 0.78, "range": "0.80 eV, 337% of their mean size (0.11 eV without RPBE)", "signs": "too near zero to tell"}, "reaction_energy_eV": {"rev-vdW-DF2": 0.77, "r²SCAN+rVV10": 0.56, "optB88-vdW": 0.64, "RPBE": 0.68, "range": "0.21 eV, 32% of their mean size (0.21 eV without RPBE)", "signs": "agree"}, "rates": {"about": "By transition-state theory, at kT/h over the highest in free energy of the top and the two sides, with no tunnelling, diffusion or count of equivalent paths. Where two fragments meet, a constant is per site, and is to be multiplied by both coverages. The adsorbate's atoms vibrate harmonically on a rigid slab, with imaginary modes and those under 50 cm⁻¹ raised to that, which understates the entropy of what is loosely bound.", "°C": [200, 300, 400], "forward": {"rev-vdW-DF2_zero_point_change_to_the_top_eV": -0.19, "rev-vdW-DF2_prefactor_over_the_top_at_300_°C_per_s": "5.1e+12", "log10_rate_constant_per_s": {"rev-vdW-DF2": [2.9, 4.6, 5.9], "r²SCAN+rVV10": [3.1, 4.8, 6.0], "optB88-vdW": [2.6, 4.4, 5.7], "RPBE": [2.6, 4.4, 5.7], "range": [0.5, 0.4, 0.3], "range_without_RPBE": [0.5, 0.4, 0.3]}}, "backward": {"rev-vdW-DF2_zero_point_change_to_the_top_eV": 0.04, "rev-vdW-DF2_prefactor_over_the_top_at_300_°C_per_s": "2.3e+12", "log10_rate_constant_per_s": {"rev-vdW-DF2": [8.3, 9.0, 9.5], "r²SCAN+rVV10": [6.2, 7.2, 8.0], "optB88-vdW": [6.6, 7.6, 8.3], "RPBE": [7.0, 7.9, 8.6], "range": [2.1, 1.8, 1.5], "range_without_RPBE": [2.1, 1.8, 1.5]}}, "from_the_gas": {"about": "Of an ideal gas that is trapped at every collision, and then either leaves or takes this step, on 15 sites a nm².", "collisions_per_site_and_s_at_10_Pa": [14000.0, 13000.0, 12000.0], "log10_chance_per_collision": {"rev-vdW-DF2": [-3.8, -3.7, -3.6], "r²SCAN+rVV10": [-2.6, -2.7, -2.8], "optB88-vdW": [-3.4, -3.4, -3.4], "RPBE": [-11.1, -9.7, -8.7], "range": [8.5, 7.0, 5.9], "range_without_RPBE": [1.2, 1.0, 0.8]}}}, "in_rev-vdW-DF2": {"apart": {"CH3NH2*": "N to 1 Ti", "CH3NH*": "N to 1 Ti", "H*": "H to 1 Ti"}, "along_the_path": {"before": {"eV_against_the_top_on_the_structures_mesh": -1.12, "parting_N5–H6_Å": 1.02, "bonded": "N to 1 Ti"}, "top": {"eV_against_the_top_on_the_structures_mesh": 0.0, "parting_N5–H6_Å": 1.53, "bonded": "N to 1 Ti; H to 1 N and 1 Ti"}, "after": {"eV_against_the_top_on_the_structures_mesh": -0.06, "parting_N5–H6_Å": 2.02, "bonded": "N to 1 Ti; H to 1 N"}}, "at_the_top": {"bonds_to_the_slab_Å": {"N5–Ti(s)": [2.1], "H6–N(s)": [1.17], "H6–Ti(s)": [2.12]}, "own_bonds_Å": {"C1–H2": 1.1, "C1–H3": 1.1, "C1–H4": 1.11, "C1–N5": 1.46, "N5–H7": 1.02}, "bader_charge_e": -0.13, "bader_charges_e": {"C1": 0.36, "H2": -0.03, "H3": -0.02, "H4": -0.03, "N5": -1.16, "H6": 0.43, "H7": 0.32}, "work_function_eV": {"clean": 3.17, "with_it": 3.19}, "d_band_centre_of_the_bonded_atoms_when_clean_eV": 0.79, "largest_move_of_a_slab_atom_Å": 0.21, "wavenumbers_cm-1": "441i 55 83 122 230 393 511 581 995 1052 1079 1152 1296 1390 1418 1423 1453 2849 2902 2937 3401", "structure_Å": "C1 0.00 0.00 3.00; H2 -0.97 0.31 2.57; H3 0.15 0.57 3.93; H4 -0.12 -1.07 3.28; N5 1.06 0.23 2.03; H6 0.82 1.43 1.11; H7 1.98 0.22 2.47; Ti(s) 1.09 -0.35 0.01; N(s) 0.64 1.93 0.06"}}, "notes": ["No barrier was sought between the gas and its adsorbed state."], "run_times": ["a search for a fragment's poses with the learned potential PET-MAD (103 atoms): 303 s on 16 vCPUs (Intel Xeon).", "a search for a step's saddles with the learned potential PET-MAD (103 atoms): 1,038 s on 16 vCPUs (Intel Xeon).", "rev-vdW-DF2 search for a saddle and its ends in our DFT code, with the learned potential PET-MAD choosing the steps (103 atoms): 424 s on 16 vCPUs (AMD EPYC).", "rev-vdW-DF2 relaxation of a slab in our DFT code (96 atoms): 72 s on 16 vCPUs (Intel Xeon).", "rev-vdW-DF2 single point on a slab in our DFT code, with a search for lower electronic states, 3 runs (96 to 103 atoms): 50 to 402 s each on 16 vCPUs (AMD EPYC, Intel Xeon).", "r²SCAN+rVV10 single point on a slab in our DFT code, with a search for lower electronic states, 2 runs (96 to 103 atoms): 131 to 154 s each on 16 vCPUs (AMD EPYC).", "optB88-vdW single point on a slab in our DFT code, with a search for lower electronic states, 2 runs (96 to 103 atoms): 51 to 105 s each on 16 vCPUs (AMD EPYC, Intel Xeon).", "RPBE single point on a slab in our DFT code, with a search for lower electronic states, 2 runs (96 to 103 atoms): 47 to 57 s each on 16 vCPUs (Intel Xeon).", "searches for saddles and their ends with a learned potential, and not DFT (103 atoms): 23 s on one shared H100.", "rev-vdW-DF2 force constants of an adsorbate by finite differences in our DFT code, 2 runs (103 atoms): 267 to 536 s each on 16 vCPUs (AMD EPYC, Intel Xeon)."]}